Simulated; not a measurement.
{"formula": "CuGaO2", "space_group": "I-42d", "property": "optical response and colour of a metal", "method": {"name": "r²SCAN", "program": "dft", "known_error": "In our tests on 21 metals, its reflectance near 633 nm missed the measured one by 4 percentage points in the median, but by 19 to 28 in copper, TiN and AuAl₂, and in an earlier test by 38 in VN."}, "notes": ["The spectrum is that of independent particles, without local fields or spin–orbit coupling. The free electrons' damping isn't calculated, but taken as 0.1 eV. The transitions between bands are smeared by 0.1 eV, and their lifetimes, which would smooth peaks and dips, are left out.", "A reflectance is a flat surface's at normal incidence, and the colour is that of its mirror reflection in daylight. They and ε are means over polarisations. The film is free-standing and has that mean ε, and the sunlight is AM1.5G. The sphere is far smaller than the wavelength, and a value for a range is a mean over photon energy. The dip is the lowest clear local minimum from 390 to 750 nm, and its place is only rough.", "r²SCAN puts the filled d bands of Cu too high, so any transitions from them begin too low, in a true metal by some tenths of an eV. Correlation, which makes the electrons of a narrow d band heavier, is left out, so the real plasma energies are probably lower.", "The remaining notes are on the crystal's structure and ground state.", "r²SCAN binds monovalent Cu in oxides too weakly against divalent Cu and the metal, by about 0.1 eV for each Cu atom in our test against measurement. So it makes Cu₂O unstable against CuO and Cu, though the real one is stable.", "r²SCAN puts Cu's and Ag's filled d levels too high, so such a compound's gap is typically 0.8 to 1.5 eV too narrow, and can close."], "caution": "Some of these results are doubtful; see the notes after them.", "values": {"unscreened_plasma_energy_of_free_electrons_eV": null, "polarisation_of_plasmon_and_onset": "none, as they are those of the mean ε", "lowest_plasmon_eV": null, "interband_onset_eV": null, "reflectance_percent": {"450 nm": 10, "550 nm": 10, "633 nm": 10, "650 nm": 10}, "permittivity_at_633_nm": {"ε1": 2.9, "ε2": 1.6}, "dip_in_reflectance": {"wavelength_nm": 610, "reflectance_percent": 10}, "interband_ε2": {"0.5 eV": 10, "0.75 eV": 8.4, "1 eV": 4.1, "1.25 eV": 3.1, "1.5 eV": 2.3, "2 eV": 1.5, "3 eV": 1.0, "5 eV": 2.6}, "colour_CIELAB": {"L*": 38, "a*": 0, "b*": 0, "C*": 1}, "sunlight_absorbed_by_an_opaque_piece_percent": 84, "daylight_through_a_10_nm_film_percent": 85, "width_of_hyperbolic_range_eV": 0.0, "absorption_of_a_small_sphere_in_water_um2_per_um3": {"400 to 700 nm": 7.1, "700 to 1350 nm": 10}, "mean_interband_ε2_from_800_to_2500_nm": 5.6}, "structure": {"cell": {"a": 4.644, "c": 8.699}, "sites": [["Cu", "4a", 0, 0, 0], ["Ga", "4b", 0, 0, 0.5], ["O", "8d", 0.2946, 0.25, 0.125]], "relaxed_in": "r²SCAN", "starting_structure": "a calculated one from the Open Quantum Materials Database"}, "ground_state": {"method": "r²SCAN", "program": "dft", "energy_above_hull_meV_per_atom": 176, "magnetic_order": "none"}, "notes_on_the_results": {"notes": ["In this method it is a semimetal, whose few free carriers depend on how the Fermi level is smeared. Their plasma energy comes out about 0.5 eV (0.5 across c and 0.4 along c), which is too rough to count as a value, and the plasmon gets none either.", "Up to 8 eV, the mean ε₂ of the transitions between bands has a local peak of 2.7 at 7.1 eV. It is already over 1 at 0.3 eV, the lowest energy that is looked at, so no onset is given. But it falls under 1 higher up. Counting only energies below 5 eV, it stays there longest from 3.09 eV, and that stretch ends at 3.55 eV.", "Between 0.5 and 5 eV, a small sphere of it in water absorbs with its most prominent peak at 0.89 eV, where its cross-section for each volume is 12 μm² per μm³ and ε is −0.20 + 5.0i for the polarisation that absorbs most. By 5 eV that cross-section has risen further, to 23. The sphere's plasmon needs ε₁ near −3.5 and a small ε₂.", "From 0.3 eV, the lowest energy that is looked at, to 0.45 eV, ε₁ is negative for one polarisation and positive for another, and that is the widest of several such stretches. But to count as hyperbolic it has to be larger in size than ε₂ in both, and no such range is 0.05 eV wide. Within that stretch it comes nearest at 0.36 eV, where ε is −2.7 + 19i across c and 7.2 + 13i along c.", "The remaining notes are on the crystal's structure and ground state.", "The crystal lies 176 meV per atom above another structure of this formula, one from the Materials Project in space group R-3m."]}, "run_times": {"this_property": ["r²SCAN single point with independent-particle optics (8 atoms, 800 k-points, 400-point k-mesh for the optics, 76 bands, k·p interpolation between the k-points): 45 s on 4 vCPUs (AMD EPYC)."]}}